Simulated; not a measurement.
{"defect": "a dangling bond on Si, backed by two Si and one O", "passivant": "Cl", "place": "0.7 Å into the Si from interface 1, the upper (001) face of Si under HfSiO₄", "stack": "HfSiO₄ on Si(001)", "series": ["one dangling bond's passivants (at H108, a dangling bond on Si, backed by two Si and one O) in a stack of HfSiO₄ on Si(001), by the passivant", "Cl on the dangling bonds in a stack of HfSiO₄ on Si(001)"], "model": "The clean cell has 234 atoms and is 10.9 × 10.9 Å in the plane. It repeats 17 Å of Si and 16 Å of amorphous HfSiO₄, with no vacuum. The cell is a periodic stack of 17 Å of Si(001), at its own r²SCAN lattice in the plane, and 16 Å of amorphous HfSiO₄, of about 5.5 g/cm³. The channel's two faces have 24 Si–O and 4 Si–H bonds, and 2 Si–Si between their own atoms. The film has just enough oxygen to close every shell. The learned potentials NEP89 and PET-MAD melted the film and cooled it over about 160 ps, with restraints that kept the faces' chosen bonds, the layers and a small dipole, and kept it from crystallising. It was chosen from several such quenches for a clean gap and a weak field in the channel, in r²SCAN. r²SCAN made and undid 24 defects in it, to let it settle, and relaxed its atoms and its period. A real interface has many local structures, and this is only one model.", "method": "Plane-wave PAW DFT in our DFT code, with waves that fade out about a cutoff of 510 eV and end at 561, the one k-point (¼, ¼, ¼) and 0.01 eV of Gaussian smearing. The meta-GGA r²SCAN and the screened hybrid HSE06 each relaxed all the atoms, at a fixed lattice. The learned potential PET-MAD, which knows no charge, relaxed 11 starts of the bare defect and 40 with the passivant, and proposed their forms. Rough neutral single points, and then the relaxed states' orbitals, suggested which charges could be stable with the Fermi level between about -1.6 and 2.7 eV on HSE06's scale below. No charge past ±4 was tried, nor past ±2 in a cell that differs from the clean one only by an O atom or an added H. r²SCAN relaxed the likeliest forms, and any that were built by rule, with the charge +1, 0 or −1 when bare and 0 with the passivant. In each charge that the passivated one held, it also relaxed any new form among the lowest two that another learned potential found from those forms and 32 or more distortions. For the passivated defect that search had two rounds, whose starts and forms are counted together, repeats included. The second had more and other distortions, and handed up to twice as many forms to r²SCAN. HSE06 relaxed the lowest of them, and further starts. Each charge's lowest state was then solved again with a free spin and a search for lower electronic states. A charge counts only if it stays at the defect, and its periodic images are removed by this study's own solution of Komsa and Pasquarello's model for layered dielectrics. The single points are only of the charges that HSE06 holds. So small a cell can't show a shallow level. A layer's band edges are calculated apart, in the same functional on a k-mesh, and lined up by the potential at its inner atoms. They are the bulk material's, and lack a thin layer's confinement, though a monolayer's are those of the lone sheet. A crystal's have r²SCAN's shift from spin–orbit coupling, which nothing else has, and a glass's lie in the tails of its bands. No energy has vibrations or temperature.", "known_errors": "Against 10 measured activation energies of H₂'s reaction with dangling bonds and of the H's loss, with zero-point terms, HSE06 was 0.35 eV off on average (16% of their size). That missed our marks, but beat predicting no change between like cases. The others' mean misses were: HISS 0.36 eV (17%), r²SCAN 0.39 eV (18%). At the Si and Ge of a channel, its barriers counted from H₂ in the gas were on average 0.33 eV too low (21%), and its energies to free an H atom 0.48 eV too high (18%). Some of the measured barriers count from H₂ dissolved in the oxide, which could move that first error by 0.1 eV (6%) either way. Those are all in Si, SiGe, SiC or SiO₂, and no other material's, passivant's or step's energy was checked. r²SCAN's anharmonic X–H stretches were on average 2.6% from 12 measured ones, some of them on free surfaces. That failed our check, as it did no better between like cases than predicting no change. Against 10 measured levels of dangling bonds at Si and SiC under SiO₂, HSE06 was 0.58 eV off on average (28% of the gap). That failed our check, as it did no better between like cases than predicting no change. On Si its +1/0 levels were on average 0.31 eV too low (28%), and its 0/−1 levels 0.13 eV too high (12%). On SiC those of a C adatom over a second-layer C, which may not be the measured centre, were 2.01 eV too high (62%). Against 46 measured levels of main-group defects in bulk crystals, placed in the middle of such stacks' channels, HSE06 gave a value for 43, and was 0.13 eV off on average (7% of the gap). That missed our marks, but beat predicting no change between like cases. Against 24 measured levels of transition metals placed likewise, HSE06 was 0.18 eV off on average (13% of the gap). That passed our check. Against 9 measured levels in insulators, which are less surely assigned, HSE06 gave a value for 7, and was 0.54 eV off on average (8% of the insulator's calculated gap), mostly too low. That missed our marks, but beat predicting no change between like cases. Against 36 measured valence offsets at insulators, HSE06 was 0.73 eV off on average (36% of their size), mostly too low. That missed our marks, but beat predicting no change between like cases. HSE06's isotropic hyperfine couplings were a median of 22% from 9 measured ones. That missed our marks, but beat predicting no change between like cases. A 4×4 k-mesh moved r²SCAN's formation energies of seven defects by up to 0.03 eV (about 1%) in a stack on Si that is 12 Å wide, and a Si vacancy's by 0.18 eV (about 5%) in one of 11 Å. The search for forms had one round unless the method says two, and it can miss a lower one, above all in a glass. After one round, a harder search put some charge over 0.1 eV lower in r²SCAN in 18 of 70 random defects, by 0.55 eV on average (19% of those formation energies) and up to 1.3. After two, a third round did so in 8 of 50 others, by 0.47 eV on average (23% of those formation energies) and up to 1.0. A state with fewer than two unpaired electrons had our DFT code's light search for lower electronic states, and its standard one lowered none of 180 such states. In 139 defects, VASP's r²SCAN levels on the same structures differed by 0.02 eV on average (0.8% of the first layer's HSE06 gap). In 73 cases drawn at random, a wider search from another seed found a passivated form over 0.1 eV lower in r²SCAN for 21, by up to 3.44 eV (74% of its binding energy). In 69 cases, VASP's r²SCAN binding energy on the same structures differed by 0.03 eV on average (0.5%).", "notes": ["The stack was built round an H atom at this site, so a larger passivant may have less room than one that was there as the insulator grew.", "In each charge the search preferred forms in which the passivant stays as a cap on that atom. One with other bonds can be lower.", "With the passivant: No other charge was run, as no form had an orbital at the defect that could take one in that range. This cell can't show a shallow level."], "conventions": "Edges, levels and orbitals count from each functional's own valence edge of Si, where that layer comes nearest to the bare defect. A built-in field makes that edge vary with depth, which moves any energy that changes the charge. A binding energy is what it takes to remove the passivant, and a reaction energy is negative where passivation gives energy off. An energy at an edge or at mid-gap has the Fermi level there in Si, and each defect in its lowest held charge. Atoms keep their numbers in the clean stack, added ones follow those, and z runs across the layers. Each near atom is at its periodic image nearest the defect, so a bond may cross the cell's edge. An IAO charge is an atom's charge in our DFT code's intrinsic atomic orbitals.", "band_edges_eV": {"HSE06": {"Si": {"valence": 0.0, "conduction": 1.13}, "amorphous HfSiO₄": {"valence": -2.76, "conduction": 3.14}}, "HISS": {"Si": {"valence": 0.0, "conduction": 1.41}, "amorphous HfSiO₄": {"valence": -3.17, "conduction": 3.57}}, "TASK": {"Si": {"valence": 0.0, "conduction": 1.0}, "amorphous HfSiO₄": {"valence": -2.51, "conduction": 3.2}}, "r²SCAN": {"Si": {"valence": 0.0, "conduction": 0.76}, "amorphous HfSiO₄": {"valence": -2.22, "conduction": 2.53}}, "G₀W₀ from HSE06, in the bulk crystal, on HSE06's scale, with no like correction to the defect's levels": {"known_error": "G₀W₀'s edges aren't shown to be better than the hybrids'. It has no vertex terms or vibrations, its gap of Si is 1.41 eV, or 26% over the 1.12 measured at room temperature, and a start from r²SCAN made seven crystals' gaps 6 to 15% narrower.", "Si": {"valence": -0.55, "conduction": 0.86}}}, "binding_energy_eV": {"against a free Cl atom": {"with both in charge 0": {"HSE06": 3.87, "HISS": 3.93, "r²SCAN": 4.01}, "at the valence edge": {"HSE06": 3.51, "HISS": 3.44, "r²SCAN": 3.96}, "at mid-gap": {"HSE06": 3.87, "HISS": 3.93, "r²SCAN": 4.01}, "at the conduction edge": {"HSE06": 3.8, "HISS": 3.92, "r²SCAN": 4.01}}}, "reaction_energy_at_mid-gap_eV": {"exchanging atoms with Cl₂ molecules": {"HSE06": -2.56, "HISS": -2.73, "r²SCAN": -2.71}, "from HCl, giving off 1/2 H₂": {"HSE06": -1.59, "HISS": -1.71, "r²SCAN": -1.74}}, "effect on the gap of Si": {"bare, it has a deep level in the gap; with the passivant, it is neutral across the gap": ["HSE06", "HISS", "r²SCAN"]}, "lowest_held_charges_as_the_Fermi_level_rises_through_that_gap": {"bare": {"HSE06": ["+1", "0", "−1"], "HISS": ["+1", "0", "−1"], "TASK": ["+1", "0", "−1"], "r²SCAN": ["+1", "0"]}, "passivated": {"HSE06": ["0"], "HISS": ["0"], "r²SCAN": ["0"]}}, "charge_transition_levels_eV": {"bare": {"+1/0": {"HSE06": 0.36, "HISS": 0.49, "TASK": 0.03, "r²SCAN": 0.05}, "0/−1": {"HSE06": 1.06, "HISS": 1.4, "TASK": 0.95, "r²SCAN": 0.8}}, "passivated": "No deep level was found."}, "agreement_of_the_functionals": {"spread_of_the_binding_energy_at_mid-gap": "0.14 eV, or 4% of HSE06's binding energy", "all_give_the_reaction_with_the_elements_one_sign": true, "all_give_one_effect_on_the_gap": true}, "bare_at_mid-gap_in_HSE06": [{"charge": "0", "net_spin_moment_mu_B": 1, "atoms": [{"atom": "Si97", "bonds_angstrom": {"O107": 1.67, "Si94": 2.32, "Si91": 2.323}, "bond_angles_degrees": [106.6, 108.0, 113.8], "iao_charge": 0.49, "iao_charge_in_the_clean_stack": 0.65}], "largest_move_of_a_host_atom_angstrom": {"within 5 Å": 0.06, "beyond": 0.03}, "hirshfeld_spins": {"Si97": 0.56}, "hyperfine_couplings_MHz": [{"atom": "Si97", "isotope": "Si-29", "isotropic": -412.3, "principal_values": [-547.6, -346.2, -343.2]}, {"atom": "Si91", "isotope": "Si-29", "isotropic": -26.6, "principal_values": [-41.0, -20.4, -18.3]}, {"atom": "Si82", "isotope": "Si-29", "isotropic": -30.6, "principal_values": [-39.1, -27.1, -25.5]}, {"atom": "Si81", "isotope": "Si-29", "isotropic": -28.3, "principal_values": [-36.9, -24.6, -23.5]}], "localised_orbitals": [{"eV": -0.12, "spin": "up", "filling": 1.0, "share_on_the_near_atoms": 0.64, "largest_shares": {"Si97": 0.31, "Si91": 0.07, "Si94": 0.06}}, {"eV": 1.51, "spin": "down", "filling": 0.0, "share_on_the_near_atoms": 0.45, "largest_shares": {"Si97": 0.21, "Si91": 0.04, "Si94": 0.04, "Si82": 0.03}}], "included_correction_for_periodic_images_eV": 0.0}], "passivated_in_HSE06": [{"charge": "0", "net_spin_moment_mu_B": 0, "atoms": [{"atom": "Cl235", "bonds_angstrom": {"Si97": 2.079}, "iao_charge": -0.28}, {"atom": "Si97", "bonds_angstrom": {"O107": 1.645, "Cl235": 2.079, "Si94": 2.288, "Si91": 2.297}, "bond_angles_degrees": [101.2, 102.4, 108.0, 108.1, 114.4, 122.7], "iao_charge": 0.82, "iao_charge_in_the_clean_stack": 0.65}], "new_bonds_angstrom": {"Si97–Cl235": 2.08}, "largest_move_of_a_host_atom_angstrom": {"within 5 Å": 0.25, "beyond": 0.05}, "included_correction_for_periodic_images_eV": 0.0, "near_atoms_angstrom": {"Si97": [0.64, 0.58, -0.57], "Cl235": [-0.64, -0.58, 0.57], "O107": [1.62, 1.58, 0.3], "Si94": [-0.85, 1.89, -1.72], "Si91": [1.96, -0.99, -1.6], "O223": [0.49, 0.8, 2.99], "O113": [-1.88, 2.44, 1.2], "Si86": [-2.3, 0.34, -2.72], "O170": [-0.17, -2.01, 3.0], "Si83": [0.44, -2.36, -2.78], "Si138": [0.57, -0.7, 3.66], "Si102": [-1.76, 3.34, -0.12], "Si98": [2.74, 2.78, -0.05], "Hf214": [-1.27, 2.08, 3.06], "Si95": [-3.6, -1.03, -1.22], "Si104": [-2.79, -2.98, -0.01], "O115": [-2.47, -3.01, 1.6], "Si82": [3.24, 0.42, -2.95], "Si81": [0.54, 3.18, -3.03]}}], "run_times": ["r²SCAN relaxation in our DFT code, 8 runs (233 to 234 atoms): 97 to 528 s each on 16 vCPUs (AMD EPYC, Intel Xeon).", "search of the defect's forms with the learned potential PET-MAD, 3 runs (233 to 234 atoms): 136 to 244 s each on 16 vCPUs (AMD EPYC, Intel Xeon).", "r²SCAN single point with a search for lower states in our DFT code, 4 runs (233 to 234 atoms): 191 to 465 s each on 16 vCPUs (AMD EPYC).", "r²SCAN rough single points on the proposed forms in our DFT code, 3 runs (233 to 234 atoms): 103 to 117 s each on 16 vCPUs (AMD EPYC, AMD EPYC 9755, Intel Xeon 6975P-C).", "HSE06 relaxation in our DFT code, 4 runs (233 to 234 atoms): 396 to 1,197 s each on 16 vCPUs (AMD EPYC, Intel Xeon).", "HSE06 single point with a search for lower states in our DFT code, 4 runs (233 to 234 atoms): 41 to 46 s each on one H200.", "HISS single point with a search for lower states in our DFT code, 3 runs (233 atoms): 63 to 80 s each on one H200.", "HISS single point with a search for lower states in our DFT code, 2 runs (234 atoms): 67 to 94 s each on one H100.", "TASK single point with a search for lower states in our DFT code, 4 runs (233 to 234 atoms): 209 to 1,010 s each on 16 vCPUs (AMD EPYC, Intel Xeon).", "r²SCAN relaxation in our DFT code, 2 runs (234 atoms): 12 to 14 s each on one H100.", "relaxations with a learned potential, and not DFT, 2 runs (234 atoms): 5 to 11 s each on one shared H100.", "r²SCAN single point with a search for lower states in our DFT code (234 atoms): 16 s on one H100.", "HSE06 relaxation in our DFT code (234 atoms): 17 s on one H100.", "HSE06 single point with a search for lower states in our DFT code (234 atoms): 50 s on one H100."]}